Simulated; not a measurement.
{"material": "amorphous Si₇₉Al₁₁B₁₀ oxide", "nominal_atomic_percent": {"Al": 3.8, "B": 3.45, "O": 65.46, "Si": 27.29}, "how_its_cells_were_made": "The learned potential PET-MAD-S 1.6 cooled 6 melts of about 100 atoms (starting temperature 4300 to 4500 K) at 120 K/ps, with its pressure corrected to DFT's, to 45% of their starting temperature, and then to 300 K in a few ps. VASP, in r²SCAN+rVV10 without spin, then relaxed each glass's atoms and volume at 0 K. Springs kept the hot anions from pairing. So fast a quench leaves more disorder than a real glass has, and the composition may really crystallise or unmix.", "caution": "Some of these results are doubtful; see the notes after them.", "cells": 6, "density": {"method": "The volume that VASP's r²SCAN+rVV10 gave after the learned potential's quench.", "known_error": "It was 4% from the measured density (root mean square) in 45 oxide glasses and dense films.", "caution": "Some of these results are doubtful; see the notes after them.", "g_per_cm3": 2.26, "notes_on_the_results": {"caution": ["In cell 1, 9.8% of the volume lies over 2.2 Å from any atom, where another cell of this glass has 3%. Such holes can put the density, the conductivity and the dielectric constants far under a dense film's."]}}, "thermal_conductivity": {"method": "Calculated by the harmonic theory of Allen and Feldman, in r²SCAN+rVV10 without spin, by our plane-wave PAW DFT code. That relaxed each cell's atoms again at its volume, to 0.003 eV/Å, and found its force constants by perturbation theory, at 500 eV and Γ. They were interpolated to 4×4×4 wavevectors, with the long-ranged forces of the Born charges. A mode's diffusivity sums its couplings to the others by the heat flux, and we gave that sum's delta function a Gaussian's standard deviation of 1.5 to 1.6 meV, which is four spacings of the lower half of the modes. The modes have Bose–Einstein statistics, and the structure is frozen at every temperature. Anharmonicity, the long free paths of sound waves, any electrons' heat and a film's interfaces are left out.", "known_error": "It usually reads low, and it failed its check on films. For about 55 bulk oxide glasses at room temperature, it gave a median 0.8 of the measured value, and 0.65 to 1.1 for eight in ten. About a quarter of those were measured as diffusivities, which we multiplied by our own heat capacities. For 19 oxide and nitride films the median was 0.8 too, but that range was 0.5 to 1.6, and it predicted the changes between one laboratory's films no better than assuming none. In–Zn and In–Ga–Zn oxides read 0.45 to 0.75, and no oxide of Hf or Zr could be checked. Other temperatures are nearly unchecked, and the cold values can be much lower still, as Si₃N₄'s was at 100 K.", "numerical_tests": "In tests on three to fourteen oxide cells each, other k-points, a higher cutoff or HSE06 moved the value at 300 K by under 2%. Twice the atoms moved Al₂O₃'s by 2%, and SiO₂'s by −1 ± 8%. VASP's force constants, with our own sum, agreed within 3% in two cells.", "at_300_k_w_per_m_k": 0.896, "its_standard_error_over_the_cells": 0.02, "by_cell_at_300_k_w_per_m_k": {"1": 0.833, "2": 0.932, "3": 0.858, "4": 0.922, "5": 0.912, "6": 0.921}, "thermal_diffusivity_at_300_k_mm2_per_s": 0.529, "by_temperature_w_per_m_k": {"100 K": 0.442, "150 K": 0.616, "200 K": 0.739, "250 K": 0.829, "300 K": 0.896, "400 K": 0.99, "500 K": 1.05, "600 K": 1.09}}, "minimum_thermal_conductivity": {"method": "Cahill and Pohl's formula, for comparison, with the speeds of sound from Voigt's averages of VASP's r²SCAN+rVV10 elastic constants. For those a learned potential proposed how the ions follow a strain.", "known_error": "For about 75 oxides and nitrides, the value at 300 K was a median 1.0 times the measured one, and 0.7 to 1.6 for eight in ten. Such cells' Young's moduli average about a fifth under the measured ones, so the speeds are probably a tenth low.", "longitudinal_and_transverse_speeds_km_per_s": [5.82, 3.37], "at_300_k_w_per_m_k": 1.0, "at_high_temperature_w_per_m_k": 1.2}, "thermodynamics": {"method": "Our harmonic sums over the same r²SCAN+rVV10 modes of our DFT code, at constant volume.", "known_error": "They weren't checked against measurements. They leave out anharmonicity, expansion, the glass transition and the configurational entropy.", "heat_capacity_j_per_g_k": {"100 K": 0.269, "150 K": 0.421, "200 K": 0.55, "250 K": 0.659, "300 K": 0.751, "400 K": 0.893, "500 K": 0.992, "600 K": 1.06}, "vibrational_entropy_at_300_k_j_per_k_and_mole_of_atoms": 14.1, "zero_point_energy_mev_per_atom": 106.0}, "vibrations": {"method": "Our sums over the same harmonic r²SCAN+rVV10 modes and Allen–Feldman diffusivities of our DFT code, with the cells pooled. A participation ratio is 1 where all atoms share a mode's energy equally.", "known_error": "They weren't checked against measurements. In four cells of various glasses, VASP's wavenumbers agreed within about 5 cm⁻¹ (root mean square). So small a cell describes the lowest band poorly, and overstates a localised mode's participation ratio.", "columns": ["per cent of the modes", "their mean diffusivity in mm²/s", "per cent of the conductivity at 300 K", "their mean participation ratio at Γ", "per cent of the infrared intensity at Γ, by the Born charges of every cell"], "by_wavenumber_per_cm": {"0 to 100": [6.3, 0.918, 18.2, 0.47, 0.0], "100 to 200": [11.3, 0.762, 26.5, 0.49, 0.2], "200 to 300": [11.7, 0.613, 20.5, 0.47, 1.2], "300 to 400": [12.6, 0.471, 15.2, 0.48, 4.2], "400 to 500": [11.3, 0.341, 8.6, 0.44, 9.3], "500 to 600": [5.9, 0.278, 3.0, 0.39, 3.4], "600 to 700": [5.4, 0.357, 2.9, 0.32, 3.2], "700 to 800": [6.7, 0.308, 2.5, 0.3, 5.2], "800 to 900": [6.6, 0.145, 0.9, 0.21, 6.2], "900 to 1000": [2.9, 0.044, 0.1, 0.09, 6.9], "1000 to 1100": [8.0, 0.158, 0.7, 0.18, 33.6], "1100 to 1200": [6.9, 0.261, 0.7, 0.22, 15.2], "1200 to 1300": [2.5, 0.2, 0.2, 0.11, 3.2], "1300 to 1400": [1.3, 0.135, 0.0, 0.05, 5.3], "1400 to 1500": [0.6, 0.066, 0.0, 0.03, 2.5], "1500 to 1600": [0.1, 0.023, 0.0, 0.03, 0.2], "2000 to 2100": [0.1, 0.04, 0.0, 0.02, 0.3]}}, "dielectric_response": {"method": "Perturbation theory in r²SCAN+rVV10 by our DFT code, on a shifted 2×2×2 mesh, with the ions' part from the harmonic modes at Γ. One soft mode can dominate that part in a cell, so these are medians over every cell.", "known_error": "These weren't themselves checked against measurements. In 356 oxide cells both constants were a median 2% above those of a method in VASP, whose static constant erred by about 25% against measured oxides. That one was 1.6 to 1.8 times too high for five of nine films with much La or Zr, and only 0.4 to 0.6 of the four highest measured constants, those of Nb₂O₅, SrTa₂O₆, LaLuO₃ and a bismuth borate.", "electronic_dielectric_constant": 2.2, "static_dielectric_constant": 4.09, "mean_born_charges_e": {"Al": 2.62, "B": 2.25, "O": -1.61, "Si": 3.19}}, "notes_on_the_results": {"caution": ["In these cells, as last relaxed in r²SCAN+rVV10 by our DFT code, boron has only two neighbours within 2 Å at 1 of 21 sites. The learned potential's fast quench often leaves such atoms, which a real glass needn't have. In r²SCAN+rVV10, cells with them typically have a harmonic mode at 1,800 to 2,100 cm⁻¹, which cells without them lack."]}, "run_times": ["r²SCAN+rVV10 relaxation, perturbation theory with a field and Allen–Feldman sums in our DFT code, 6 runs (99 to 101 atoms): 368 to 726 s each on 16 vCPUs (AMD EPYC)."]}